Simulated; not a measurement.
{"subject": "Diffusion of one Zn adatom on bare wurtzite ZnO(10-10)", "series": ["Adatoms on bare wurtzite ZnO(10-10), in which the adatom changes", "Zn adatoms on bare faces of compounds and semiconductors, in which the substrate changes"], "substrate": "The cell has Zn₆₄O₆₄ and one adatom, in 12.90 × 10.39 Å at 90°, and is 24.8 Å high. The slab was cut from the bulk crystal, with 4 bilayers, of which the lowest 2 are held. Its back is bare. Its lattice constants are r²SCAN+rVV10's. The clean slab was relaxed in each semilocal method, also from one random shake, which found nothing lower by over 0.02 eV.", "method": {"r²SCAN+rVV10": "Plane-wave PAW in the DFT code, with a cutoff of 570 eV (the middle of a smooth one), 2 × 2 k-points shifted off Γ, Gaussian smearing of 0.01 eV extrapolated to zero, and a dipole correction. Spin is collinear, with a free moment. Each site and saddle is converged to 0.03 eV/Å on DFT's own forces, and each saddle's DFT curvature along its path is negative or nearly zero, unless a doubt says otherwise. Forces had an SCF tolerance of 1e-6 eV an atom, which is looser than the default. Each energy had the default, and the program's search for lower electronic states.", "rev-vdW-DF2": "Converged in the same way in the same cell, with a cutoff of 510 eV. Its points began at r²SCAN+rVV10's, and it had no search of its own for other sites or paths.", "PBEsol": "Converged in the same way in the same cell, with a cutoff of 510 eV. r²SCAN+rVV10's points didn't give its barriers, so it had a search of its own, from those paths.", "HSE06+D3(BJ)": "Single points on r²SCAN+rVV10's structures, at 510 eV, with the search for lower electronic states. D3 has its published weights, under which its coefficients can jump along a path, so the barriers are HSE06's without it. Only each route's highest saddle was repeated.", "search": "The learned potential PET-MAD-S v1.6.0, corrected to this case's 46 r²SCAN+rVV10 points, proposed the structures. From 18 unlike places it found 3 sites and traced 7 paths between sites. Exchange with the surface's atoms isn't covered. Every energy here is DFT's, but which sites a saddle joins, and the stability of each point in other directions, rest on that corrected potential. One more round let routes stop at minima beneath the surface that lie above the lowest site, and gave no clearly lower route on the corrected potential.", "left_out": "The energies have no zero-point or thermal part, and no spin–orbit coupling. The cell is neutral, and the surface has no defects but those named."}, "known_errors": ["Against 87 measured barriers on flat faces, mostly of metals, r²SCAN+rVV10's median error is 26% (0.08 eV), more often too high than too low, which misses our mark of 20%. Between cases that share an adatom or a substrate and differ by over 0.1 eV, it has the right order in 169 of 186 pairs, with a mean error of 47% of the mean difference. The measurements have errors too, and those of different laboratories sometimes differ severalfold. Only 9 of them aren't on metals (Ge(001), Si(001), TiO2(110), graphene), and there the median error is 31% (0.09 eV), or 26% in PBEsol.", "Against 26 measured adsorption energies of metal atoms, nearly all on metals, r²SCAN+rVV10's median error is 26% (0.53 eV; always guessing the measured median gives 15%), and it binds too strongly in 21. That misses our mark of 10%.", "A harder search from other starts, begun on another potential, was made for 19 random cases of this sort (4 slower ones, on the less symmetric faces above all, had not ended, and may do worse). It changed 1 of 18 barriers by over 0.03 eV (+0.12 eV), and 3 more had a value in only one of the searches. Rearranged structures are only met by chance, and it met one over 0.1 eV below the usual search's lowest in 4 of those cases. In one its lowest site was 0.1 eV (3%) lower.", "Thicker or wider slabs of this sort weren't tried with an adatom."], "meanings": "An adsorption energy is from the clean slab and the free atom, and is negative where the atom binds. A barrier for hopping is the highest saddle on the lowest route that was found from the adatom's lowest site to a copy of it, less that site's energy. A structure counts as rearranged, and not as a site, if an atom of the slab has left its place, or if the adatom lies over 2 Å below where it would touch the slab from above (by covalent radii).", "energies_eV": {"barrier for hopping, in the easiest direction": {"r²SCAN+rVV10": 0.352, "rev-vdW-DF2": 0.287, "PBEsol": 0.303, "HSE06": 0.404}, "barrier for hopping, in any other direction": {"r²SCAN+rVV10": 0.574, "rev-vdW-DF2": 0.447, "PBEsol": 0.485, "HSE06": 0.596}, "adsorption energy": {"r²SCAN+rVV10": -1.09, "rev-vdW-DF2": -0.787, "PBEsol": -0.906, "HSE06+D3(BJ)": -0.927}}, "agreement_between_methods": ["The barrier for hopping spans 0.117 eV among these 4 methods, or 35% of their mean size.", "The adsorption energy spans 0.303 eV among these 4 methods, or 33% of their mean size.", "They agree on the sign of each energy that more than one of them gives."], "rates_per_second": {"about": "At 25, 100, 250 and 400 °C, for crossing one copy of that saddle from the site that its barrier counts from, by transition-state theory with no tunnelling or recrossing. Every method takes r²SCAN+rVV10's prefactors, which treat the adatom alone, on a held slab, as a quantum harmonic oscillator. The prefactors haven't been checked against measurements, and an error of 0.1 eV in a barrier changes a rate 49-fold at 25 °C and 5.6-fold at 400 °C.", "hopping, in the easiest direction": {"prefactor": "3.2e12, 3.2e12, 3.2e12, 3.1e12 (from vibrations of 1.7, 4.0 and 5.1 THz at the site, and 2.8 and 4.0 THz across the saddle)", "r²SCAN+rVV10": "3.6e6, 5.6e7, 1.3e9, 7.3e9", "rev-vdW-DF2": "4.5e7, 4.2e8, 5.4e9, 2.2e10", "PBEsol": "2.4e7, 2.6e8, 3.8e9, 1.7e10", "HSE06": "4.7e5, 1.1e7, 4.0e8, 3.0e9", "fastest_over_slowest": "95, 38, 13, 7.5"}, "hopping, in any other direction": {"prefactor": "5.8e12, 5.7e12, 5.7e12, 5.7e12 (from vibrations of 1.7, 4.0 and 5.1 THz at the site, and 1.9 and 3.4 THz across the saddle)", "r²SCAN+rVV10": "1.2e3, 1.0e5, 1.7e7, 2.9e8", "rev-vdW-DF2": "1.6e5, 5.3e6, 2.8e8, 2.5e9", "PBEsol": "3.7e4, 1.6e6, 1.2e8, 1.3e9", "HSE06": "4.9e2, 5.1e4, 1.0e7, 2.0e8", "fastest_over_slowest": "3.3e2, 1.0e2, 27, 13"}}, "routes_in_r²SCAN+rVV10": {"barrier for hopping, in the easiest direction": "The route runs along [1-210]. On the corrected potential the route has 1 move, of 3.2 Å, and advances by (-3.2, 0.0) Å.", "barrier for hopping, in any other direction": "The route runs across [1-210]. On the corrected potential the route has 2 moves, of 2.6 and 3.6 Å, and advances by (0.0, -5.2) Å."}, "sites_and_saddles_in_r²SCAN+rVV10": {"lowest site": {"nearest_neighbours_A": "1 O at 2.00, 1 Zn at 2.42", "height_over_the_clean_slab's_outermost_atom_A": 1.49, "most_displaced_atom_of_the_slab": "Zn, by 0.47 Å", "adatom's_Bader_charge_e": 0.32, "adatom's_Hirshfeld_moment_muB": 0.0, "highest_filled_and_lowest_empty_level_at_the_sampled_k_points_from_the_vacuum_eV": {"r²SCAN+rVV10": [-5.59, -4.01], "HSE06+D3(BJ)": [-5.79, -3.54]}, "atoms_around_the_adatom_A": "Zn 0.00 0.00 0.00; O 0.00 -1.38 -1.44; Zn 0.00 1.99 -1.37; Zn 1.63 -0.69 -2.38; Zn -1.63 -0.69 -2.38; O 1.57 1.26 -2.45; O -1.57 1.26 -2.45; Zn 0.00 -3.22 -1.84; O 3.19 -1.33 -1.48; O -3.20 -1.33 -1.48; O 0.00 3.85 -1.51"}, "saddle of the hop in the easiest direction": {"energy_over_the_lowest_site_eV": 0.352, "nearest_neighbours_A": "2 O at 2.26, 1 Zn at 2.53, 1 O at 2.69, 1 Zn at 2.79, 1 Zn at 2.80", "height_over_the_clean_slab's_outermost_atom_A": 1.25, "most_displaced_atom_of_the_slab": "Zn, by 0.37 Å", "adatom's_Bader_charge_e": 0.35, "adatom's_Hirshfeld_moment_muB": 0.0, "highest_filled_and_lowest_empty_level_at_the_sampled_k_points_from_the_vacuum_eV": {"r²SCAN+rVV10": [-5.35, -4.05], "HSE06+D3(BJ)": [-5.46, -3.6]}, "adatom's_rough_share_of_the_motion_along_the_path": 0.75, "atoms_around_the_adatom_A": "Zn 0.00 0.00 0.00; O 1.46 -1.23 -1.20; O -1.47 -1.23 -1.20; Zn 0.00 -0.69 -2.43; O 0.00 1.25 -2.38; Zn -1.49 1.97 -1.30; Zn 1.49 1.97 -1.31; Zn 1.59 -3.07 -1.57; Zn -1.59 -3.07 -1.57; Zn 3.18 -0.66 -2.01; Zn -3.18 -0.66 -2.01; O 3.16 1.29 -2.13; O -3.16 1.29 -2.12"}, "saddle of the hop in another direction": {"energy_over_the_lowest_site_eV": 0.574, "nearest_neighbours_A": "1 O at 2.20, 1 O at 2.21, 1 Zn at 2.71", "height_over_the_clean_slab's_outermost_atom_A": 1.63, "most_displaced_atom_of_the_slab": "Zn, by 0.24 Å", "adatom's_Bader_charge_e": 0.32, "adatom's_Hirshfeld_moment_muB": 0.0, "highest_filled_and_lowest_empty_level_at_the_sampled_k_points_from_the_vacuum_eV": {"r²SCAN+rVV10": [-4.99, -4.3], "HSE06+D3(BJ)": [-4.93, -3.96]}, "adatom's_rough_share_of_the_motion_along_the_path": 0.93, "atoms_around_the_adatom_A": "Zn 0.00 0.00 0.00; O 1.51 -0.25 -1.59; O -1.51 -0.25 -1.59; Zn 0.00 0.38 -2.68; Zn 1.60 -2.10 -1.92; Zn -1.60 -2.10 -1.92; O 0.00 2.32 -2.62; O 0.00 -2.90 -2.60; Zn 1.60 3.11 -1.91; Zn -1.60 3.11 -1.91; Zn 3.20 0.33 -2.40; Zn -3.20 0.33 -2.40"}}, "in_the_other_searches": {"PBEsol": {"lowest site": {"nearest_neighbours_A": "1 O at 2.00, 1 Zn at 2.42", "size_of_the_adatom's_moment_muB": 0.0}, "saddle of the easiest hop": {"nearest_neighbours_A": "2 O at 2.26, 1 Zn at 2.53, 1 O at 2.67, 2 Zn at 2.80", "size_of_the_adatom's_moment_muB": 0.0}}}, "clean_surface": {"band_edges_on_a_Γ_centred_2x2_mesh_from_the_vacuum_eV": {"r²SCAN+rVV10": [-5.91, -4.65], "HSE06+D3(BJ)": [-6.7, -4.17]}, "the_same_at_the_k_points_of_the_adatom's_runs,_which_can_miss_the_edges": {"r²SCAN+rVV10": [-6.07, -4.2], "HSE06+D3(BJ)": [-6.86, -3.74]}}, "free_atom": {"moment_muB": {"r²SCAN+rVV10": 0.0, "rev-vdW-DF2": 0.0, "PBEsol": 0.0, "HSE06+D3(BJ)": 0.0}}, "run_times": ["r²SCAN+rVV10 relaxation of a clean slab (128 atoms): 177 s on 16 vCPUs (AMD EPYC).", "search for sites and paths on the learned potential PET-MAD-S v1.6.0 (129 atoms): 193 s on 16 vCPUs (AMD EPYC).", "r²SCAN+rVV10 single points that steer the search in the DFT code, 13 runs (129 atoms): 69 to 568 s each on 16 vCPUs (AMD EPYC, AMD EPYC 9755, Intel Xeon, Intel Xeon 6975P-C, Intel Xeon Platinum 8488C).", "search for sites and paths on the learned potential PET-MAD-S v1.6.0, corrected to the DFT points so far, 9 runs (129 atoms): 167 to 393 s each on 16 vCPUs (AMD EPYC, Intel Xeon).", "r²SCAN+rVV10 points that settle a minimum, and its search for lower states, in the DFT code (129 atoms): 283 s on 16 vCPUs (AMD EPYC).", "r²SCAN+rVV10 points that settle a saddle, and its search for lower states, in the DFT code, 7 runs (129 atoms): 449 to 1,509 s each on 16 vCPUs (AMD EPYC, Intel Xeon).", "r²SCAN+rVV10 single point of a clean slab, with the search for lower states, in the DFT code (128 atoms): 124 s on 16 vCPUs (AMD EPYC).", "r²SCAN+rVV10 states of a free atom in the DFT code (1 atoms): 24 s on 8 vCPUs (AMD EPYC).", "r²SCAN+rVV10 single point of a clean slab, for its band edges, in the DFT code (128 atoms): 7 s on one H200.", "r²SCAN+rVV10 single points for the adatom's vibrations in the DFT code, 3 runs (129 atoms): 255 to 883 s each on 16 vCPUs (AMD EPYC, Intel Xeon).", "rev-vdW-DF2 relaxation of a clean slab, 2 runs (128 atoms): 33 to 136 s each on 16 vCPUs (AMD EPYC).", "rev-vdW-DF2 single point of a clean slab, with the search for lower states, in the DFT code (128 atoms): 88 s on 16 vCPUs (AMD EPYC).", "rev-vdW-DF2 states of a free atom in the DFT code (1 atoms): 20 s on 8 vCPUs (AMD EPYC).", "rev-vdW-DF2 points that settle a minimum, and its search for lower states, in the DFT code (129 atoms): 218 s on 16 vCPUs (AMD EPYC).", "rev-vdW-DF2 points that settle a saddle, and its search for lower states, in the DFT code, 3 runs (129 atoms): 182 to 994 s each on 16 vCPUs (AMD EPYC, Intel Xeon).", "PBEsol relaxation of a clean slab, 2 runs (128 atoms): 18 to 107 s each on 16 vCPUs (AMD EPYC).", "PBEsol single point of a clean slab, with the search for lower states, in the DFT code (128 atoms): 101 s on 16 vCPUs (AMD EPYC).", "PBEsol states of a free atom in the DFT code (1 atoms): 13 s on 8 vCPUs (AMD EPYC).", "PBEsol points that settle a minimum, and its search for lower states, in the DFT code, 2 runs (129 atoms): 163 to 843 s each on 16 vCPUs (AMD EPYC, Intel Xeon).", "PBEsol points that settle a saddle, and its search for lower states, in the DFT code, 4 runs (129 atoms): 165 to 281 s each on 16 vCPUs (AMD EPYC).", "PBEsol single points that steer the search in the DFT code, 6 runs (129 atoms): 47 to 183 s each on 16 vCPUs (AMD EPYC, Intel Xeon).", "HSE06+D3(BJ) single point of a clean slab, with the search for lower states, in the DFT code (128 atoms): 51 s on one H200.", "HSE06+D3(BJ) states of a free atom in the DFT code (1 atoms): 50 s on 8 vCPUs (AMD EPYC).", "HSE06+D3(BJ) single point of a clean slab, for its band edges, in the DFT code (128 atoms): 11 s on one H200.", "HSE06+D3(BJ) single points, with the search for lower states, in the DFT code (129 atoms): 112 s on one H100."]}